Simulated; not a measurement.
{"series": "A molecule breaks one of a surface atom's bonds (the etchant: H₂O; the surface: Si₀.₅Ge₀.₅(100)-(2×1), with one H on each dimer atom; the site: 1; the bond: to *Ge (a back bond); the atom's end groups: (OH)₂; the atom's bonds to the solid: 2; the earlier steps: 1 × H₂O)", "what_changes": "the proton's relay", "about": "These values are gathered from the members' own records, and the series may have further members that aren't given here. A pair of members is compared in the methods that have both. The methods disagree on it if two put it in opposite orders, each by more than any stated margin, and it's otherwise too close to tell if one is within that margin. Signs are counted likewise. A percentage is null where the mean size is within the margin. Agreement between methods doesn't show that they're right.", "quantities": [{"quantity": "the barrier from the lowest earlier minimum on the surface to the saddle, in eV", "methods_and_checks": ["Plane-wave PAW DFT on slabs in the DFT code, with no zero-point terms. A learned potential proposed the structures, r²SCAN+rVV10 converged them, and any other method is a single point on those. Where 17 saddles from the same search were set against experiments, mostly for small molecules on silicon and metals, r²SCAN+rVV10's energy from the gas was off by 0.38 eV on average (70% of their mean size), and too low in 16. Against seven measured activation energies of eliminations from silanes, halodisilanes and germanes in the gas, r²SCAN+rVV10 with zero-point terms was off by 0.18 eV on average (8%), and missed our mark on the changes between like reactions (0.28 eV off, or about 100% of their mean size). On those molecules ωB97M-V (7%) and CCSD(T) (5%) met our marks. The highest step of one atom's removal didn't predict the measured activation energies of eight whole etches of Si and SiO₂, and missed our mark. Three of those, all by halogens or their atoms, had a stage for which no path to a stable product was found, and the other five were off by 0.8 eV on average (about 80%). RPBE has no dispersion term, so can put a state that dispersion binds, as it does a large adsorbed molecule, far too high. The methods' agreement is therefore also counted without it. A value “on a cluster” is a hybrid's on the slab, corrected to the named method on a cluster that is cut from it, and so isn't independent of that hybrid's."], "members": [{"member": "H₂O", "note": "Its own record lists a doubt.", "r²SCAN+rVV10": 1.91, "CCSD(T) on a cluster": 2.24, "HSE06-D3(BJ)": 2.13, "rev-vdW-DF2": 1.93, "RPBE": 2.2, "ωB97M-V": 2.13}, {"member": "none", "note": "Its own record lists a doubt.", "r²SCAN+rVV10": 1.55, "CCSD(T) on a cluster": 1.79, "HSE06-D3(BJ)": 1.68, "rev-vdW-DF2": 1.53, "RPBE": 1.54, "ωB97M-V": 1.71}], "agreement": {"margin": 0.03, "all methods but CCSD(T) on a cluster and RPBE": {"on_each_member's_sign": {"agree": 2, "disagree": 0}, "on_each_pair's_order": {"agree": 1, "disagree": 0}}, "all methods": {"on_each_member's_sign": {"agree": 2, "disagree": 0}, "on_each_pair's_order": {"agree": 1, "disagree": 0}}, "HSE06-D3(BJ) against r²SCAN+rVV10": {"on_each_member's_sign": {"agree": 2, "disagree": 0}, "on_each_pair's_order": {"agree": 1, "disagree": 0}, "mean_difference": 0.175, "mean_absolute_difference_as_percent_of_the_mean_size": 10.1, "mean_absolute_difference_in_changes_between_members_as_percent_of_their_mean_size": 25.0}, "rev-vdW-DF2 against r²SCAN+rVV10": {"on_each_member's_sign": {"agree": 2, "disagree": 0}, "on_each_pair's_order": {"agree": 1, "disagree": 0}, "mean_difference": 0.0, "mean_absolute_difference_as_percent_of_the_mean_size": 1.2, "mean_absolute_difference_in_changes_between_members_as_percent_of_their_mean_size": 11.1}, "ωB97M-V against r²SCAN+rVV10": {"on_each_member's_sign": {"agree": 2, "disagree": 0}, "on_each_pair's_order": {"agree": 1, "disagree": 0}, "mean_difference": 0.19, "mean_absolute_difference_as_percent_of_the_mean_size": 11.0, "mean_absolute_difference_in_changes_between_members_as_percent_of_their_mean_size": 16.7}, "CCSD(T) on a cluster against r²SCAN+rVV10": {"on_each_member's_sign": {"agree": 2, "disagree": 0}, "on_each_pair's_order": {"agree": 1, "disagree": 0}, "mean_difference": 0.285, "mean_absolute_difference_as_percent_of_the_mean_size": 16.5, "mean_absolute_difference_in_changes_between_members_as_percent_of_their_mean_size": 25.0}, "RPBE against r²SCAN+rVV10": {"on_each_member's_sign": {"agree": 2, "disagree": 0}, "on_each_pair's_order": {"agree": 1, "disagree": 0}, "mean_difference": 0.14, "mean_absolute_difference_as_percent_of_the_mean_size": 8.7, "mean_absolute_difference_in_changes_between_members_as_percent_of_their_mean_size": 83.3}}}, {"quantity": "the largest rise on the whole way from the reactants to the products, any desorption included, in eV", "methods_and_checks": ["Plane-wave PAW DFT on slabs in the DFT code, with no zero-point terms. A learned potential proposed the structures, r²SCAN+rVV10 converged them, and any other method is a single point on those. Where 17 saddles from the same search were set against experiments, mostly for small molecules on silicon and metals, r²SCAN+rVV10's energy from the gas was off by 0.38 eV on average (70% of their mean size), and too low in 16. Against seven measured activation energies of eliminations from silanes, halodisilanes and germanes in the gas, r²SCAN+rVV10 with zero-point terms was off by 0.18 eV on average (8%), and missed our mark on the changes between like reactions (0.28 eV off, or about 100% of their mean size). On those molecules ωB97M-V (7%) and CCSD(T) (5%) met our marks. The highest step of one atom's removal didn't predict the measured activation energies of eight whole etches of Si and SiO₂, and missed our mark. Three of those, all by halogens or their atoms, had a stage for which no path to a stable product was found, and the other five were off by 0.8 eV on average (about 80%). RPBE has no dispersion term, so can put a state that dispersion binds, as it does a large adsorbed molecule, far too high. The methods' agreement is therefore also counted without it. A value “on a cluster” is a hybrid's on the slab, corrected to the named method on a cluster that is cut from it, and so isn't independent of that hybrid's."], "members": [{"member": "H₂O", "note": "Its own record lists a doubt.", "r²SCAN+rVV10": 1.91, "CCSD(T) on a cluster": 2.24, "HSE06-D3(BJ)": 2.13, "rev-vdW-DF2": 1.93, "RPBE": 2.2, "ωB97M-V": 2.13}, {"member": "none", "note": "Its own record lists a doubt.", "r²SCAN+rVV10": 1.55, "CCSD(T) on a cluster": 1.79, "HSE06-D3(BJ)": 1.68, "rev-vdW-DF2": 1.53, "RPBE": 1.54, "ωB97M-V": 1.71}], "agreement": {"margin": 0.03, "all methods but CCSD(T) on a cluster and RPBE": {"on_each_member's_sign": {"agree": 2, "disagree": 0}, "on_each_pair's_order": {"agree": 1, "disagree": 0}}, "all methods": {"on_each_member's_sign": {"agree": 2, "disagree": 0}, "on_each_pair's_order": {"agree": 1, "disagree": 0}}, "HSE06-D3(BJ) against r²SCAN+rVV10": {"on_each_member's_sign": {"agree": 2, "disagree": 0}, "on_each_pair's_order": {"agree": 1, "disagree": 0}, "mean_difference": 0.175, "mean_absolute_difference_as_percent_of_the_mean_size": 10.1, "mean_absolute_difference_in_changes_between_members_as_percent_of_their_mean_size": 25.0}, "rev-vdW-DF2 against r²SCAN+rVV10": {"on_each_member's_sign": {"agree": 2, "disagree": 0}, "on_each_pair's_order": {"agree": 1, "disagree": 0}, "mean_difference": 0.0, "mean_absolute_difference_as_percent_of_the_mean_size": 1.2, "mean_absolute_difference_in_changes_between_members_as_percent_of_their_mean_size": 11.1}, "ωB97M-V against r²SCAN+rVV10": {"on_each_member's_sign": {"agree": 2, "disagree": 0}, "on_each_pair's_order": {"agree": 1, "disagree": 0}, "mean_difference": 0.19, "mean_absolute_difference_as_percent_of_the_mean_size": 11.0, "mean_absolute_difference_in_changes_between_members_as_percent_of_their_mean_size": 16.7}, "CCSD(T) on a cluster against r²SCAN+rVV10": {"on_each_member's_sign": {"agree": 2, "disagree": 0}, "on_each_pair's_order": {"agree": 1, "disagree": 0}, "mean_difference": 0.285, "mean_absolute_difference_as_percent_of_the_mean_size": 16.5, "mean_absolute_difference_in_changes_between_members_as_percent_of_their_mean_size": 25.0}, "RPBE against r²SCAN+rVV10": {"on_each_member's_sign": {"agree": 2, "disagree": 0}, "on_each_pair's_order": {"agree": 1, "disagree": 0}, "mean_difference": 0.14, "mean_absolute_difference_as_percent_of_the_mean_size": 8.7, "mean_absolute_difference_in_changes_between_members_as_percent_of_their_mean_size": 83.3}}}, {"quantity": "the saddle's energy from the gas, in eV", "methods_and_checks": ["Plane-wave PAW DFT on slabs in the DFT code, with no zero-point terms. A learned potential proposed the structures, r²SCAN+rVV10 converged them, and any other method is a single point on those. Where 17 saddles from the same search were set against experiments, mostly for small molecules on silicon and metals, r²SCAN+rVV10's energy from the gas was off by 0.38 eV on average (70% of their mean size), and too low in 16. Against seven measured activation energies of eliminations from silanes, halodisilanes and germanes in the gas, r²SCAN+rVV10 with zero-point terms was off by 0.18 eV on average (8%), and missed our mark on the changes between like reactions (0.28 eV off, or about 100% of their mean size). On those molecules ωB97M-V (7%) and CCSD(T) (5%) met our marks. The highest step of one atom's removal didn't predict the measured activation energies of eight whole etches of Si and SiO₂, and missed our mark. Three of those, all by halogens or their atoms, had a stage for which no path to a stable product was found, and the other five were off by 0.8 eV on average (about 80%). RPBE has no dispersion term, so can put a state that dispersion binds, as it does a large adsorbed molecule, far too high. The methods' agreement is therefore also counted without it. A value “on a cluster” is a hybrid's on the slab, corrected to the named method on a cluster that is cut from it, and so isn't independent of that hybrid's."], "members": [{"member": "H₂O", "note": "Its own record lists a doubt.", "r²SCAN+rVV10": 0.86, "CCSD(T) on a cluster": 1.26, "HSE06-D3(BJ)": 1.13, "rev-vdW-DF2": 0.97, "RPBE": 1.81, "ωB97M-V": 1.13}, {"member": "none", "note": "Its own record lists a doubt.", "r²SCAN+rVV10": 1.05, "CCSD(T) on a cluster": 1.32, "HSE06-D3(BJ)": 1.21, "rev-vdW-DF2": 1.06, "RPBE": 1.36, "ωB97M-V": 1.24}], "agreement": {"margin": 0.03, "all methods but CCSD(T) on a cluster and RPBE": {"on_each_member's_sign": {"agree": 2, "disagree": 0}, "on_each_pair's_order": {"agree": 1, "disagree": 0}}, "all methods": {"on_each_member's_sign": {"agree": 2, "disagree": 0}, "on_each_pair's_order": {"agree": 0, "disagree": 1}}, "HSE06-D3(BJ) against r²SCAN+rVV10": {"on_each_member's_sign": {"agree": 2, "disagree": 0}, "on_each_pair's_order": {"agree": 1, "disagree": 0}, "mean_difference": 0.215, "mean_absolute_difference_as_percent_of_the_mean_size": 22.5, "mean_absolute_difference_in_changes_between_members_as_percent_of_their_mean_size": 57.9}, "rev-vdW-DF2 against r²SCAN+rVV10": {"on_each_member's_sign": {"agree": 2, "disagree": 0}, "on_each_pair's_order": {"agree": 1, "disagree": 0}, "mean_difference": 0.06, "mean_absolute_difference_as_percent_of_the_mean_size": 6.3, "mean_absolute_difference_in_changes_between_members_as_percent_of_their_mean_size": 52.6}, "ωB97M-V against r²SCAN+rVV10": {"on_each_member's_sign": {"agree": 2, "disagree": 0}, "on_each_pair's_order": {"agree": 1, "disagree": 0}, "mean_difference": 0.23, "mean_absolute_difference_as_percent_of_the_mean_size": 24.1, "mean_absolute_difference_in_changes_between_members_as_percent_of_their_mean_size": 42.1}, "CCSD(T) on a cluster against r²SCAN+rVV10": {"on_each_member's_sign": {"agree": 2, "disagree": 0}, "on_each_pair's_order": {"agree": 1, "disagree": 0}, "mean_difference": 0.335, "mean_absolute_difference_as_percent_of_the_mean_size": 35.1, "mean_absolute_difference_in_changes_between_members_as_percent_of_their_mean_size": 68.4}, "RPBE against r²SCAN+rVV10": {"on_each_member's_sign": {"agree": 2, "disagree": 0}, "on_each_pair's_order": {"agree": 0, "disagree": 1}, "mean_difference": 0.63, "mean_absolute_difference_as_percent_of_the_mean_size": 66.0, "mean_absolute_difference_in_changes_between_members_as_percent_of_their_mean_size": 336.8}}}, {"quantity": "the adsorption energy, in eV", "methods_and_checks": ["Plane-wave PAW DFT on slabs in the DFT code, with no zero-point terms. A learned potential proposed the structures, r²SCAN+rVV10 converged them, and any other method is a single point on those. Where 17 saddles from the same search were set against experiments, mostly for small molecules on silicon and metals, r²SCAN+rVV10's energy from the gas was off by 0.38 eV on average (70% of their mean size), and too low in 16. Against seven measured activation energies of eliminations from silanes, halodisilanes and germanes in the gas, r²SCAN+rVV10 with zero-point terms was off by 0.18 eV on average (8%), and missed our mark on the changes between like reactions (0.28 eV off, or about 100% of their mean size). On those molecules ωB97M-V (7%) and CCSD(T) (5%) met our marks. The highest step of one atom's removal didn't predict the measured activation energies of eight whole etches of Si and SiO₂, and missed our mark. Three of those, all by halogens or their atoms, had a stage for which no path to a stable product was found, and the other five were off by 0.8 eV on average (about 80%). RPBE has no dispersion term, so can put a state that dispersion binds, as it does a large adsorbed molecule, far too high. The methods' agreement is therefore also counted without it. A value “on a cluster” is a hybrid's on the slab, corrected to the named method on a cluster that is cut from it, and so isn't independent of that hybrid's."], "members": [{"member": "H₂O", "note": "Its own record lists a doubt.", "r²SCAN+rVV10": -1.04, "CCSD(T) on a cluster": -0.98, "HSE06-D3(BJ)": -1.0, "rev-vdW-DF2": -0.96, "RPBE": -0.39, "ωB97M-V": -1.0}, {"member": "none", "note": "Its own record lists a doubt.", "r²SCAN+rVV10": -0.5, "CCSD(T) on a cluster": -0.47, "HSE06-D3(BJ)": -0.47, "rev-vdW-DF2": -0.47, "RPBE": -0.19, "ωB97M-V": -0.47}], "agreement": {"margin": 0.03, "all methods but CCSD(T) on a cluster and RPBE": {"on_each_member's_sign": {"agree": 2, "disagree": 0}, "on_each_pair's_order": {"agree": 1, "disagree": 0}}, "all methods": {"on_each_member's_sign": {"agree": 2, "disagree": 0}, "on_each_pair's_order": {"agree": 1, "disagree": 0}}, "HSE06-D3(BJ) against r²SCAN+rVV10": {"on_each_member's_sign": {"agree": 2, "disagree": 0}, "on_each_pair's_order": {"agree": 1, "disagree": 0}, "mean_difference": 0.035, "mean_absolute_difference_as_percent_of_the_mean_size": 4.5, "mean_absolute_difference_in_changes_between_members_as_percent_of_their_mean_size": 1.9}, "rev-vdW-DF2 against r²SCAN+rVV10": {"on_each_member's_sign": {"agree": 2, "disagree": 0}, "on_each_pair's_order": {"agree": 1, "disagree": 0}, "mean_difference": 0.055, "mean_absolute_difference_as_percent_of_the_mean_size": 7.1, "mean_absolute_difference_in_changes_between_members_as_percent_of_their_mean_size": 9.3}, "ωB97M-V against r²SCAN+rVV10": {"on_each_member's_sign": {"agree": 2, "disagree": 0}, "on_each_pair's_order": {"agree": 1, "disagree": 0}, "mean_difference": 0.035, "mean_absolute_difference_as_percent_of_the_mean_size": 4.5, "mean_absolute_difference_in_changes_between_members_as_percent_of_their_mean_size": 1.9}, "CCSD(T) on a cluster against r²SCAN+rVV10": {"on_each_member's_sign": {"agree": 2, "disagree": 0}, "on_each_pair's_order": {"agree": 1, "disagree": 0}, "mean_difference": 0.045, "mean_absolute_difference_as_percent_of_the_mean_size": 5.8, "mean_absolute_difference_in_changes_between_members_as_percent_of_their_mean_size": 5.6}, "RPBE against r²SCAN+rVV10": {"on_each_member's_sign": {"agree": 2, "disagree": 0}, "on_each_pair's_order": {"agree": 1, "disagree": 0}, "mean_difference": 0.48, "mean_absolute_difference_as_percent_of_the_mean_size": 62.3, "mean_absolute_difference_in_changes_between_members_as_percent_of_their_mean_size": 63.0}}}, {"quantity": "the reaction energy, in eV", "methods_and_checks": ["Plane-wave PAW DFT on slabs in the DFT code, with no zero-point terms. A learned potential proposed the structures, r²SCAN+rVV10 converged them, and any other method is a single point on those. Where 17 saddles from the same search were set against experiments, mostly for small molecules on silicon and metals, r²SCAN+rVV10's energy from the gas was off by 0.38 eV on average (70% of their mean size), and too low in 16. Against seven measured activation energies of eliminations from silanes, halodisilanes and germanes in the gas, r²SCAN+rVV10 with zero-point terms was off by 0.18 eV on average (8%), and missed our mark on the changes between like reactions (0.28 eV off, or about 100% of their mean size). On those molecules ωB97M-V (7%) and CCSD(T) (5%) met our marks. The highest step of one atom's removal didn't predict the measured activation energies of eight whole etches of Si and SiO₂, and missed our mark. Three of those, all by halogens or their atoms, had a stage for which no path to a stable product was found, and the other five were off by 0.8 eV on average (about 80%). RPBE has no dispersion term, so can put a state that dispersion binds, as it does a large adsorbed molecule, far too high. The methods' agreement is therefore also counted without it. A value “on a cluster” is a hybrid's on the slab, corrected to the named method on a cluster that is cut from it, and so isn't independent of that hybrid's. A relay comes back unchanged, so it can't change this energy. Any differences here only show which forms of the surface and the product each case's search found."], "members": [{"member": "H₂O", "note": "Its own record lists a doubt.", "r²SCAN+rVV10": 0.15, "CCSD(T) on a cluster": 0.18, "HSE06-D3(BJ)": 0.3, "rev-vdW-DF2": 0.25, "RPBE": 0.61, "ωB97M-V": 0.12}, {"member": "none", "note": "Its own record lists a doubt.", "r²SCAN+rVV10": 0.15, "CCSD(T) on a cluster": 0.18, "HSE06-D3(BJ)": 0.3, "rev-vdW-DF2": 0.25, "RPBE": 0.61, "ωB97M-V": 0.12}], "agreement": {"margin": 0.03, "all methods but CCSD(T) on a cluster and RPBE": {"on_each_member's_sign": {"agree": 2, "disagree": 0}, "on_each_pair's_order": {"agree": 0, "disagree": 0, "too_close_to_tell": 1}}, "all methods": {"on_each_member's_sign": {"agree": 2, "disagree": 0}, "on_each_pair's_order": {"agree": 0, "disagree": 0, "too_close_to_tell": 1}}, "HSE06-D3(BJ) against r²SCAN+rVV10": {"on_each_member's_sign": {"agree": 2, "disagree": 0}, "on_each_pair's_order": {"agree": 0, "disagree": 0, "too_close_to_tell": 1}, "mean_difference": 0.15, "mean_absolute_difference_as_percent_of_the_mean_size": 100.0, "mean_absolute_difference_in_changes_between_members_as_percent_of_their_mean_size": null}, "rev-vdW-DF2 against r²SCAN+rVV10": {"on_each_member's_sign": {"agree": 2, "disagree": 0}, "on_each_pair's_order": {"agree": 0, "disagree": 0, "too_close_to_tell": 1}, "mean_difference": 0.1, "mean_absolute_difference_as_percent_of_the_mean_size": 66.7, "mean_absolute_difference_in_changes_between_members_as_percent_of_their_mean_size": null}, "ωB97M-V against r²SCAN+rVV10": {"on_each_member's_sign": {"agree": 2, "disagree": 0}, "on_each_pair's_order": {"agree": 0, "disagree": 0, "too_close_to_tell": 1}, "mean_difference": -0.03, "mean_absolute_difference_as_percent_of_the_mean_size": 20.0, "mean_absolute_difference_in_changes_between_members_as_percent_of_their_mean_size": null}, "CCSD(T) on a cluster against r²SCAN+rVV10": {"on_each_member's_sign": {"agree": 2, "disagree": 0}, "on_each_pair's_order": {"agree": 0, "disagree": 0, "too_close_to_tell": 1}, "mean_difference": 0.03, "mean_absolute_difference_as_percent_of_the_mean_size": 20.0, "mean_absolute_difference_in_changes_between_members_as_percent_of_their_mean_size": null}, "RPBE against r²SCAN+rVV10": {"on_each_member's_sign": {"agree": 2, "disagree": 0}, "on_each_pair's_order": {"agree": 0, "disagree": 0, "too_close_to_tell": 1}, "mean_difference": 0.46, "mean_absolute_difference_as_percent_of_the_mean_size": 306.7, "mean_absolute_difference_in_changes_between_members_as_percent_of_their_mean_size": null}}}]}